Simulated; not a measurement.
{"material": "amorphous Al₆₆Hf₂₄Y₁₀ oxide", "nominal_atomic_percent": {"Al": 25.19, "Hf": 9.16, "O": 61.83, "Y": 3.82}, "how_its_cells_were_made": "The learned potential PET-MAD-S 1.6 cooled 6 melts of about 100 atoms (starting temperature 3500 to 4500 K) at 76 to 98 K/ps, with its pressure corrected to DFT's, to 45% of their starting temperature, and then to 300 K in a few ps. VASP, in r²SCAN+rVV10 without spin, then relaxed each glass's atoms and volume at 0 K. Springs kept the hot anions from pairing. So fast a quench leaves more disorder than a real glass has, and the composition may really crystallise or unmix.", "cell": "Number 6 of 6. One cell's values scatter about the glass's.", "atoms_in_the_cell": {"Al": 24, "Hf": 9, "O": 60, "Y": 4}, "structure": {"method": "A learned potential's quench, last relaxed in r²SCAN+rVV10 by our DFT code.", "cubic_cell_side_angstrom": 10.491, "positions_angstrom": {"Al": [[8.27, 8.62, 5.48], [9.98, 4.07, 7.27], [3.92, 3.71, 9.12], [0.16, 8.94, 3.13], [5.73, 5.46, 1.25], [9.25, 9.07, 0.54], [4.11, 9.33, 7.21], [6.46, 2.84, 0.38], [4.07, 1.63, 1.33], [5.72, 10.24, 5.3], [5.81, 5.24, 4.18], [3.24, 4.61, 1.74], [1.26, 6.84, 10.28], [4.63, 5.79, 6.58], [5.17, 1.27, 8.65], [2.32, 1.03, 9.34], [7.08, 9.45, 8.24], [0.72, 8.86, 5.95], [0.58, 5.63, 2.42], [0.39, 1.19, 7.15], [6.21, 8.69, 0.56], [4.78, 2.81, 6.02], [4.24, 9.6, 2.56], [7.32, 5.09, 8.57]], "Hf": [[9.26, 7.32, 8.62], [1.25, 1.13, 1.99], [8.02, 1.69, 5.51], [8.83, 5.39, 5.15], [0.71, 3.86, 10.26], [3.15, 6.86, 4.11], [2.49, 0.82, 4.7], [1.55, 3.94, 4.99], [1.93, 6.5, 7.38]], "O": [[10.22, 4.72, 3.79], [2.59, 0.63, 0.53], [0.41, 5.26, 6.22], [3.83, 7.57, 7.22], [7.71, 9.03, 1.4], [0.61, 5.73, 8.97], [1.19, 2.25, 3.75], [8.7, 3.5, 6.07], [1.26, 0.03, 6.18], [9.9, 3.35, 8.86], [8.2, 8.44, 7.23], [10.2, 10.0, 1.71], [5.56, 7.12, 0.92], [5.83, 9.48, 6.9], [4.82, 2.17, 10.14], [7.92, 7.06, 4.88], [7.87, 1.78, 0.77], [3.7, 0.19, 8.42], [4.42, 4.77, 0.16], [10.28, 7.77, 10.43], [6.79, 0.71, 8.55], [8.49, 1.8, 3.63], [9.9, 8.88, 4.78], [3.87, 10.19, 5.64], [2.91, 5.39, 5.78], [10.09, 4.86, 1.17], [5.41, 4.36, 5.65], [3.37, 8.14, 2.69], [7.44, 4.68, 3.86], [7.07, 3.45, 9.21], [9.16, 0.99, 7.0], [3.45, 0.71, 2.86], [7.56, 10.16, 5.04], [8.65, 9.5, 9.42], [5.95, 1.59, 5.53], [2.2, 5.16, 3.25], [0.49, 7.32, 2.68], [4.63, 2.7, 7.75], [5.57, 9.74, 3.65], [8.73, 5.51, 7.42], [0.05, 2.27, 0.85], [5.18, 10.02, 1.12], [7.86, 6.4, 9.63], [5.88, 5.81, 7.85], [0.41, 7.94, 7.4], [0.7, 0.78, 8.8], [1.92, 5.55, 0.84], [5.65, 2.14, 1.97], [2.35, 2.88, 9.36], [0.76, 2.82, 6.57], [4.74, 5.17, 2.73], [5.94, 8.65, 9.33], [1.96, 7.77, 5.39], [3.22, 2.65, 5.27], [2.49, 7.53, 9.32], [3.43, 5.17, 8.17], [7.01, 4.35, 1.18], [5.0, 6.67, 4.91], [1.37, 10.11, 3.51], [2.8, 2.94, 1.61]], "Y": [[8.71, 3.52, 2.25], [4.57, 6.87, 9.35], [8.79, 1.44, 9.32], [7.06, 0.46, 2.47]]}}, "density": {"method": "The volume that VASP's r²SCAN+rVV10 gave after the learned potential's quench.", "known_error": "It was 4% from the measured density (root mean square) in 45 oxide glasses and dense films.", "g_per_cm3": 5.13}, "thermal_conductivity": {"method": "Calculated by the harmonic theory of Allen and Feldman, in r²SCAN+rVV10 without spin, by our plane-wave PAW DFT code. That relaxed the cell's atoms again at its volume, to 0.003 eV/Å, and found its force constants by perturbation theory, at 500 eV and Γ. They were interpolated to 4×4×4 wavevectors, with the long-ranged forces of the Born charges. A mode's diffusivity sums its couplings to the others by the heat flux, and we gave that sum's delta function a Gaussian's standard deviation of 1.4 meV, which is four spacings of the lower half of the modes. The modes have Bose–Einstein statistics, and the structure is frozen at every temperature. Anharmonicity, the long free paths of sound waves, any electrons' heat and a film's interfaces are left out.", "known_error": "It usually reads low, and it failed its check on films. For about 55 bulk oxide glasses at room temperature, it gave a median 0.8 of the measured value, and 0.65 to 1.1 for eight in ten. About a quarter of those were measured as diffusivities, which we multiplied by our own heat capacities. For 19 oxide and nitride films the median was 0.8 too, but that range was 0.5 to 1.6, and it predicted the changes between one laboratory's films no better than assuming none. In–Zn and In–Ga–Zn oxides read 0.45 to 0.75, and no oxide of Hf or Zr could be checked. Other temperatures are nearly unchecked, and the cold values can be much lower still, as Si₃N₄'s was at 100 K.", "at_300_k_w_per_m_k": 0.945, "along_x_y_and_z_at_300_k_w_per_m_k": [0.909, 0.894, 1.03], "by_temperature_w_per_m_k": {"100 K": 0.395, "150 K": 0.591, "200 K": 0.745, "250 K": 0.86, "300 K": 0.945, "400 K": 1.05, "500 K": 1.12, "600 K": 1.16}}, "dielectric_response": {"method": "Perturbation theory in r²SCAN+rVV10 by our DFT code, on a shifted 2×2×2 mesh, with the ions' part from the harmonic modes at Γ. One soft mode can dominate that part in a cell.", "known_error": "These weren't themselves checked against measurements. In 356 oxide cells both constants were a median 2% above those of a method in VASP, whose static constant erred by about 25% against measured oxides. That one was 1.6 to 1.8 times too high for five of nine films with much La or Zr, and only 0.4 to 0.6 of the four highest measured constants, those of Nb₂O₅, SrTa₂O₆, LaLuO₃ and a bismuth borate.", "electronic_dielectric_constant": 3.27, "static_dielectric_constant": 10.8, "mean_born_charges_e": {"Al": 2.81, "Hf": 4.5, "O": -2.05, "Y": 3.67}}, "run_times": ["r²SCAN+rVV10 relaxation, perturbation theory with a field and Allen–Feldman sums in our DFT code (97 atoms): 493 s on 16 vCPUs (AMD EPYC)."]}